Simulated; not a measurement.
{"formula": "Eu2GeSe4", "space_group": "P2_1", "property": "electric field gradients and quadrupole couplings", "method": {"name": "r²SCAN+rVV10", "program": "dft", "known_error": "In our tests on 74 crystals, none a known magnet or with a U, 83 quadrupole couplings lay typically 10% from the measured ones, but small ones can be far off, and in four salts with nearly degenerate d orbitals Fe's Mössbauer splittings were mostly 1.6 to 3 times too large."}, "notes": ["The gradients are for atoms at rest. Vzz is the tensor's principal value of largest size. A coupling is the size of eQVzz/h, for the isotope's tabulated quadrupole moment Q (Stone, IAEA, INDC(NDS)-0833, 2021). A site's number counts its element's sites in the structure's order.", "Spin–orbit coupling is left out, which can move the gradients at and beside Eu. In our tests it moved some heavy elements' by next to nothing, and Bi's in Bi₂Se₃ by over half.", "We haven't compared a gradient at Eu with measurement, so the known error doesn't cover it.", "The gradients are those of the magnetic state, whose order, uneven filling of the orbitals or slight distortion can give a site a gradient or an asymmetry that the structure's symmetry forbids. Where it makes a site's atoms differ, the largest is given. An NQR line leaves out the hyperfine field of that order, which would split it.", "The remaining notes are on the crystal's structure and ground state.", "A real form can lie above another if it is made at high pressure or temperature. DFT can also misrank two forms, as r²SCAN puts rutile above anatase, and hcp Co above bcc.", "r²SCAN can make the volume of a compound of divalent Eu 5% too small.", "r²SCAN puts europium's filled 4f states too high, so the real gap may be much wider than r²SCAN's.", "r²SCAN+rVV10 can choose the wrong magnetic order, or give one to a crystal that really has none."], "structure": {"cell": {"a": 6.881, "b": 7.07, "c": 8.227, "beta": 107.81}, "sites": [["Eu", "2a", 0.2247, 0, 0.0562], ["Eu", "2a", 0.2501, 0.9863, 0.5626], ["Ge", "2a", 0.2338, 0.5304, 0.8065], ["Se", "2a", 0.0206, 0.2693, 0.2623], ["Se", "2a", 0.0231, 0.259, 0.7508], ["Se", "2a", 0.4217, 0.5848, 0.0953], ["Se", "2a", 0.4254, 0.5686, 0.6135]], "relaxed_in": "r²SCAN+rVV10", "starting_structure": "a measured one from the Crystallography Open Database"}, "values": {"sites": {"Eu1": {"Vzz_1e21_V_per_m2": -5.86, "asymmetry": 0.1, "Vzz_axis": "at 36° to its shortest bond (to Se)", "isotope": "151Eu", "quadrupole_coupling_size_MHz": 128, "highest_NQR_line_MHz": 38.3}, "Eu2": {"Vzz_1e21_V_per_m2": 5.12, "asymmetry": 0.5, "Vzz_axis": "at 50° to its shortest bond (to Se)", "isotope": "151Eu", "quadrupole_coupling_size_MHz": 112, "highest_NQR_line_MHz": 32.1}, "Ge": {"Vzz_1e21_V_per_m2": -1.3, "asymmetry": 0.31, "isotope": "73Ge", "quadrupole_coupling_size_MHz": 6.14, "highest_NQR_line_MHz": 1.02}, "Se1": {"Vzz_1e21_V_per_m2": 29.3, "asymmetry": 0.05}, "Se2": {"Vzz_1e21_V_per_m2": 31.7, "asymmetry": 0.03}, "Se3": {"Vzz_1e21_V_per_m2": 33.4, "asymmetry": 0.13}, "Se4": {"Vzz_1e21_V_per_m2": 32.3, "asymmetry": 0.19}}}, "ground_state": {"method": "r²SCAN+rVV10", "program": "dft", "energy_above_hull_meV_per_atom": 23, "magnetic_order": "ferromagnetic"}, "notes_on_the_results": {"notes": ["The remaining notes are on the crystal's structure and ground state.", "Another structure of this formula, one built by analogy with a form of Sr₂GeSe₄, in space group Ama2, lies 10 meV per atom below the crystal."]}, "run_times": {"this_property": ["r²SCAN+rVV10 single point with electric field gradients (14 atoms, 120 k-points, spin-polarised): 1.9 min on 16 vCPUs (AMD EPYC)."]}}